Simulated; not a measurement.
{"formula": "BaMnH2Cl8", "space_group": "C2/m", "property": "magnetic ground state among collinear orders", "method": {"name": "r²SCAN+U+rVV10 (U = 1.7 eV on Mn)", "program": "dft", "known_error": "On oxides and halides with a U in our tests, it told rightly whether a magnet has a net moment or is an antiferromagnet in 158 of 184, missed measured ordered moments by 0.3 μB on average, and gave an order to 10 of 11 that really have none. Its competing phases and elements may have used any of our builds. Put on one zero, their energies agreed within 0.13 meV per atom in nine of ten, but about one magnetic run in fifty ended in another state."}, "notes": ["The moments are spins alone, and a site's is that within a sphere whose radius is about 0.4 of its atom's shortest bond.", "A label such as Cl1 counts that element's sites, in the structure's order.", "In our tests on five chlorides and bromides, the gap in r²SCAN with a U was up to 1.5 eV too narrow."], "caution": "Some of these results are doubtful; see the notes after them.", "structure": {"cell": {"a": 10.228, "b": 6.752, "c": 8.305, "beta": 102.78}, "sites": [["Ba", "2a", 0, 0, 0], ["Mn", "2c", 0, 0, 0.5], ["H", "4i", 0.2764, 0, 0.7652], ["Cl", "4i", 0.2272, 0, 0.5364], ["Cl", "4i", 0.3147, 0, 0.936], ["Cl", "8j", -0.0172, 0.2432, 0.3042]], "relaxed_in": "r²SCAN+U+rVV10 (U = 1.7 eV on Mn)", "starting_structure": "a calculated one from the Alexandria database"}, "values": {"magnetic_order": "antiferromagnetic", "kind_of_order_is_decided_in_this_method": true, "net_moment_μB_per_formula_unit": 0.0, "site_moments_μB": {"Mn": [3.12, -3.12], "Cl1": [0.03, -0.03], "Cl3": [0.05, -0.05]}, "list_of_orders": [{"order": "the ground state's order (spins opposed in half of the Mn–Mn pairs at 6.13 Å and all at 8.30 Å)", "energy_meV_per_magnetic_atom": -1.4}, {"order": "spins opposed in half of the Mn–Mn pairs at 6.13 Å and none at 8.30 Å", "energy_meV_per_magnetic_atom": -1.2}, {"order": "parallel spins", "energy_meV_per_magnetic_atom": 0}, {"order": "spins opposed in none of the Mn–Mn pairs at 6.13 Å and all at 8.30 Å", "energy_meV_per_magnetic_atom": 0.1}, {"order": "spins opposed in all of the Mn–Mn pairs at 6.13 Å and all at 8.30 Å", "energy_meV_per_magnetic_atom": 1.0}]}, "ground_state": {"method": "r²SCAN+U+rVV10", "program": "dft", "energy_above_hull_meV_per_atom": 58}, "notes_on_the_results": {"notes": ["By their coarse meshes of k-points, the list's energies can be several meV off.", "Spins are opposed in half of the Mn–Mn pairs at 6.13 Å and in all at 6.75 Å. The spins form alternating (1 1 −1) layers, 4.9 Å apart. With its spins parallel, the net moment is 3.00 μB per formula unit, which counts the spin outside the spheres too.", "This is the lowest state found from ten collinear starts. The list's distances and energies, per Mn, are from rougher runs with fewer k-points, on the structure relaxed from parallel spins. With the full k-points, and relaxed only where that promised a gain, this state lies 1.4 meV per Mn below parallel spins. Relaxing this order promised next to no gain, so its structure is the one to which the parallel start relaxed. The list leaves out further states, from +1.6 up."]}}